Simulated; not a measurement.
{"formula": "As2S3", "space_group": "P2_1/c", "property": "relaxed structure and ground state", "method": {"name": "r²SCAN", "program": "ABINIT 10.8.3", "in_general": "The crystal is relaxed with density functional theory in ABINIT, a plane-wave PAW code, using r²SCAN, a meta-GGA functional, with spin. DFT starts from a learned potential's guess (PET-MAD or PET-OMat) where that lies near the starting structure, and from the starting structure too where the guess goes far. A few collinear magnetic orders are tried wherever a moment survives, and the relaxation keeps the starting symmetry unless such an order lowers it. All this is at 0 K, for perfectly ordered crystals, without zero-point energy, spin–orbit coupling, a Hubbard U or long-range dispersion forces. ABINIT's PAW files are the JTH set, which was made with PBE."}, "structure": {"cell": {"a": 4.476, "b": 10.074, "c": 12.212, "beta": 111.04}, "sites": [["As", "4e", 0.09, 0.3088, 0.2327], ["As", "4e", 0.3729, 0.1791, 0.0169], ["S", "4e", 0.0464, 0.714, 0.1215], ["S", "4e", 0.1685, 0.1127, 0.1544], ["S", "4e", 0.3878, 0.6293, 0.9017]], "relaxed_in": "r²SCAN", "starting_structure": "a measured one from the Crystallography Open Database", "before_relaxation": {"space_group": "P2_1/c", "cell": {"a": 4.256, "b": 9.577, "c": 12.191, "beta": 109.75}, "sites": [["As", "4e", 0.098, 0.3083, 0.2353], ["As", "4e", 0.374, 0.1788, 0.0132], ["S", "4e", 0.0634, 0.7065, 0.1223], ["S", "4e", 0.1627, 0.1028, 0.1526], ["S", "4e", 0.3934, 0.6213, 0.9015]]}}, "values": {"volume_Å3_per_atom": 25.69, "density_g_per_cm3": 3.18, "formation_energy_eV_per_atom": -0.171, "band_gap_eV": 2.3, "least_direct_gap_eV": 2.49, "magnetic_order": "none"}, "measured": ["Measured at an unlisted temperature: a = 4.256 Å, b = 9.577 Å, c = 12.191 Å and β = 109.75° (Mullen and Nowacki, Zeitschrift für Kristallographie 136, 48, 1972; COD 9008211). The relaxed volume is 9.9% larger. In the measured cell, the relaxed fractional coordinates put every atom within 0.10 Å of its measured place."], "notes_on_the_results": {"notes": ["Relaxed As₂S₃: space group P2_1/c, 20 atoms in the primitive cell, 25.69 Å³ per atom, 3.18 g/cm³", "Neighbours: As1 has 3 S (1 at 2.27, 1 at 2.28 and 1 at 2.29 Å) [AsS₃ trigonal pyramid]. As2 has 3 S (1 at 2.26, 1 at 2.28 and 1 at 2.29 Å) [AsS₃ trigonal pyramid]. S1 has 2 As at 2.29 Å (90° apart). S2 has 2 As at 2.28 Å (103° apart). S3 has 2 As at 2.26 and 2.27 Å (105° apart).", "The strongest bonds, judged by their lengths, form layers, and the shortest contact between those is S–S at 3.44 Å.", "DFT ends in this structure both from the starting structure and from a learned potential's guess.", "Formation energy: −0.171 eV per atom, from black As (space group Cmce, not its usual form) and orthorhombic S₈ (space group Fddd).", "Magnetism: no moments survive from a start with parallel spins.", "Band gap (r²SCAN): 2.30 eV, indirect, from a point near k = (0.43, 0, 0.03) to a point near k = (0.06, 0.26, −0.27). The least direct gap is 2.49 eV, at a point near k = (0.01, 0, −0.15). Here k is in the reciprocal axes of the conventional cell."]}, "run_times": {"this_calculation": ["ABINIT, r²SCAN single point, 2 runs (20 atoms, spin-polarised, light settings): 7.5 min (8 k-points) and 12 min (12 k-points) on 16 vCPUs (AMD EPYC).", "The learned potential PET-OMat, finite-difference Hessian to precondition DFT's relaxation, 3 runs (20 atoms): 9 to 10 s each on 4 vCPUs (AMD EPYC), summing to 29 s.", "ABINIT, r²SCAN relaxation, 3 runs (20 atoms): from 19 min (8 k-points, 6 steps) to 27 min (40 k-points, 3 steps) on 16 vCPUs (AMD EPYC), summing to 72 min.", "ABINIT, r²SCAN single point with band energies (20 atoms, 20 k-points, bands at 156 k-points): 26 min on 16 vCPUs (AMD EPYC).", "Together these used 32 vCPU-hours."]}}